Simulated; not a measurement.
{"formula": "CsLiTeBr6", "space_group": "P312", "property": "refractive index and optical absorption", "method": {"name": "r²SCAN with spin–orbit coupling, by independent particles, with the shift that would give HSE06's gap without the coupling, and without excitons, local fields or phonons", "program": "dft", "known_error": "In our tests it missed 15 measured gaps of compounds of Tl, Pb or Bi by 0.4 eV on average, mostly too low, and eight refractive indices were 4% too high."}, "notes": ["Each transition is smeared by 0.1 eV, which limits how well an onset is placed.", "The onsets share the error of HSE06's gap. In our tests on 150 semiconductors to which it gave 1 to 4 eV, HSE06 missed the measured gap by 0.3 eV on average, and was up to about 1 eV too narrow in ionic ones.", "The remaining notes are on the crystal's structure and ground state.", "The gap of a halide in r²SCAN+rVV10 is typically 25 to 35% too narrow, by our tests.", "With spin–orbit coupling a gap in r²SCAN+rVV10 is usually too narrow, so it needn't be nearer the real one than the gap without."], "values": {"refractive_index_at_long_wavelengths": 2.07, "electronic_permittivity": 4.28, "refractive_index_at_589_nm": 2.26, "refractive_index_at_589_nm_by_polarisation": {"across c": 2.28, "along c": 2.21}, "birefringence_at_long_wavelengths": 0.037, "birefringence_at_589_nm": 0.067, "abbe_number": 5.8, "onset_of_direct_absorption_at_1_per_μm_eV": 2.99, "onset_above_band_gap_eV": 0.04, "onset_of_direct_absorption_at_10_per_μm_eV": 3.01, "direct_absorption_at_589_nm_per_μm": 0, "efficiency_of_an_ideal_solar_cell_0.5_μm_thick_by_direct_absorption_percent": 4.7}, "structure": {"cell": {"a": 6.945, "c": 8.165}, "sites": [["Cs", "1a", 0, 0, 0], ["Li", "1d", "1/3", "2/3", 0.5], ["Te", "1f", "2/3", "1/3", 0.5], ["Br", "6l", 0.3626, -0.0011, 0.6916]], "relaxed_in": "r²SCAN+rVV10", "starting_structure": "a calculated one from the Alexandria database"}, "ground_state": {"method": "r²SCAN+rVV10", "program": "dft", "energy_above_hull_meV_per_atom": 72, "magnetic_order": "none"}, "notes_on_the_results": {"notes": ["Every transition is moved up by 0.46 eV, which without the coupling would make the least direct gap 3.38 eV, as in HSE06. The coupling narrows r²SCAN's least direct gap by 0.39 eV, to 2.53 eV, which the shift makes 2.99 eV. It narrows r²SCAN's band gap by 0.37 eV, and the same change turns the 3.31 eV in HSE06 into 2.95 eV.", "Up to 10 eV, the mean ε₂, smoothed by 0.1 eV, has peaks of 4.7 at 3.2 eV, 7.0 at 3.7 eV, 5.8 at 4.8 eV and 4.4 at 9.5 eV.", "Sunlight (AM1.5G) offers 2.2 mA/cm² above the band gap of 2.95 eV, of which a film 500 nm thick on a mirror, with no reflection at its front, absorbs 1.9. With only the radiative loss of a perfect absorber with that gap, a film's efficiency would be 4.7%.", "Without the coupling, by the same functional and shift, absorption would reach 1 per μm at 3.38 eV, which is 0.07 eV above its band gap of 3.31 eV; the index at 589 nm would be 2.23; the Abbe number would be 7.2; a film's efficiency would be 1.8%."]}, "run_times": {"this_property": ["r²SCAN single point, 2 runs (9 atoms): 13 s (48 k-points) and 20 s (150 k-points) on 4 vCPUs (Intel Xeon).", "r²SCAN single point with band energies, 3 runs (9 atoms, 48 k-points): from 14 s (bands at 6 k-points) to 29 s (bands at 30 k-points) on 4 vCPUs (Intel Xeon), summing to 67 s.", "HSE06 single point with band energies (9 atoms, 48 k-points, bands at 6 k-points): 36 s on 16 vCPUs (Intel Xeon).", "r²SCAN+SOC single point with band energies (9 atoms, 48 k-points, with a search for the band edges over many further k-points): 20 s on 16 vCPUs (Intel Xeon).", "r²SCAN+SOC single point with independent-particle optics (9 atoms, 4×4×4 k-mesh, 16×16×16 k-mesh for the optics, 186 bands): 5.5 min on 16 vCPUs (AMD EPYC).", "r²SCAN single point with independent-particle optics (9 atoms, 4×4×4 k-mesh, 16×16×16 k-mesh for the optics, 93 bands): 97 s on 16 vCPUs (Intel Xeon).", "r²SCAN single point with independent-particle optics (9 atoms, 4×4×4 k-mesh, 93 bands, k·p interpolation between the k-points): 44 s on 4 vCPUs (Intel Xeon).", "Together these used 2.3 vCPU-hours."]}}